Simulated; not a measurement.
{"formula": "NiMnIO6", "space_group": "C2/c", "property": "refractive index and optical absorption", "method": {"name": "r²SCAN+U by independent particles, moved to HSE06's gap, without excitons, local fields, phonons or spin–orbit coupling", "program": "dft", "known_error": "Our tests don't cover a spectrum that fails its checks."}, "notes": ["HSE06 can hold up moments and open a false gap in a compound that is really a metal, as many with one d electron or a mixed valence are.", "Coordinates of k are in the reciprocal axes of the conventional cell.", "The remaining notes are on the crystal's structure and ground state.", "In our tests on oxides, the gap in r²SCAN with a U missed measured ones by 0.5 eV on average, and was about as often too wide as too narrow.", "r²SCAN+U can choose the wrong magnetic order, or give one to a crystal that really has none.", "With a U, an order of the d orbitals can distort a crystal far more than it really does."], "caution": "Some of these results are doubtful; see the notes after them.", "structure": {"cell": {"a": 5.006, "b": 8.742, "c": 8.825, "beta": 92.15}, "sites": [["Ni", "4e", 0, 0.3451, 0.25], ["Mn", "4a", 0, 0, 0], ["I", "4e", 0, 0.6785, 0.25], ["O", "8f", 0.1605, 0.4808, 0.8705], ["O", "8f", 0.1624, 0.1645, 0.872], ["O", "8f", 0.1985, 0.1807, 0.3655]], "relaxed_in": "r²SCAN+U (U = 2.4 eV on Ni and 1.7 eV on Mn)", "starting_structure": "a calculated one from the Alexandria database"}, "values": {"refractive_index_at_589_nm": null, "onset_of_direct_absorption_at_1_per_μm_eV": null}, "ground_state": {"method": "r²SCAN+U", "program": "dft", "energy_above_hull_meV_per_atom": 79, "magnetic_order": "ferromagnetic", "kind_of_order_is_decided_in_this_method": false}, "notes_on_the_results": {"notes": ["The unshifted direct gap is under 0.15 eV. The dipoles grow as one over that gap, and a shift doesn't shrink them, so the absorption near the edge can be far too high. So none of the figures in these notes is given as a value.", "Optical spectrum by independent particles, in the DFT code with r²SCAN+U, without excitons, local fields, phonons or spin–orbit coupling. Every transition is moved up by 1.19 eV, which makes the least direct gap 1.33 eV, as in HSE06. The band gap in HSE06 is 1.24 eV, and without phonons nothing is absorbed between the two.", "The transition across r²SCAN+U's least direct gap, at a point near k = (0.39, 0, 0.36), is weak: its Kane energy 2|p|²/m is 0.11 eV, as a mean over polarisations. No transition at that point up to 3.0 eV higher has a mean Kane energy of 1 eV.", "Averaged over polarisations, absorption reaches 1 per μm (10⁴ cm⁻¹) at 1.33 eV, which is 0.09 eV above the band gap of 1.24 eV, and 10 per μm at 1.54 eV. At 589 nm (2.10 eV) it is 43 per μm.", "Some polarisation reaches 1 per μm at 1.33 eV, and at 1.44 eV all of them do, a spread of 0.10 eV. The first polarisation lies along b and the last perpendicular to the ab plane, 90° apart.", "Up to 8 eV, the mean ε₂, smoothed by 0.1 eV, has a peak of 10 at 2.1 eV.", "With the ions held, the mean permittivity is 7.60 in the static limit, for a long-wave index of 2.76 and a birefringence of 0.185. At 589 nm the mean refractive index is 2.68 (2.81 at 8° from a, 2.81 nearly perpendicular to the ab plane and 2.52 along b), with a birefringence of 0.289. That photon's energy lies above the direct gap, so the index there is the real part of a complex one, and can change fast with the wavelength. The mean index doesn't rise from 656 nm to 486, where it is 3.23 and 1.78, so it has no Abbe number.", "Sunlight (AM1.5G) offers 37.9 mA/cm² above the band gap of 1.24 eV, of which a film 500 nm thick on a mirror, with no reflection at its front, absorbs 35.1 by direct transitions. With only the radiative loss of a perfect absorber with that gap, the film's efficiency would be 30.6%.", "The shift exceeds the gap that it corrects, so the strength of the absorption near the edge is uncertain. In a magnet one shift for all transitions is crude, and those within an ion's own shell, which colour many such crystals, are missing. If p, d or f levels of I form a band edge, spin–orbit coupling mixes them, which can brighten a weak or forbidden transition, though not one that parity forbids, and can shrink the spread between polarisations.", "The remaining notes are on the crystal's structure and ground state.", "The crystal's relaxation began in space group P-31c with 18 atoms in the primitive cell, and didn't keep that symmetry.", "The magnetic order is undecided, since the lowest states are too close to rank with confidence.", "The gap depends on the order: in r²SCAN+U and on the same k-points, another state, with opposed spins and no net moment, has a gap of 0.57 eV."]}, "run_times": {"this_property": ["HSE06 single point with band energies (18 atoms, 45 k-points, bands at 8 k-points, spin-polarised): 64 s on 16 vCPUs (Intel Xeon).", "r²SCAN+U single point with independent-particle optics (18 atoms, 500 k-points, 158 bands, k·p interpolation between the k-points, spin-polarised): 2.9 min on 16 vCPUs (Intel Xeon).", "r²SCAN+U single point with independent-particle optics (18 atoms, 500 k-points, 1 k-point for the optics, 41 empty bands, spin-polarised): 2.7 min on 16 vCPUs (Intel Xeon).", "Together these used 1.8 vCPU-hours."]}}